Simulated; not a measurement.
{"formula": "Hg2ZnTe3", "space_group": "Cc", "property": "point defect", "of": {"defect": "Zn vacancy"}, "method": {"name": "r²SCAN+rVV10 supercell at one k-point, searched from several starting structures in PBEsol, corrected for its size, and set against HSE06's band edges", "program": "VASP 6.6.1, with our DFT code for the band edges and the permittivity, and pydefect 0.10.1 for the correction", "known_error": "This sort of defect wasn't checked systematically, but donors' levels deeper than 0.1 eV were 0.4 eV from measured ones on average, and anion vacancies' 0.6 eV; formation energies were 0.5 eV off for Schottky and Frenkel pairs, nearly all in halides, and a like calculation of neutral oxygen vacancies was 0.8 eV off."}, "notes": ["At a charge of 0 or above, the vacancy's holes can bond the anions around it in many ways. So further starting structures brought those anions together, or moved one towards the empty site. The most promising new structures, if any, were also relaxed in r²SCAN+rVV10, and count where it finds them clearly lower. A still lower one isn't ruled out.", "Only the nearest neighbours are listed, so longer bonds may be left out.", "The remaining notes are on the crystal's structure and ground state.", "With spin–orbit coupling a gap in r²SCAN+rVV10 is usually too narrow, so it needn't be nearer the real one than the gap without."], "caution": "Some of these results are doubtful; see the notes after them.", "values": {"host_band_gap_eV": 0.66, "stable_charges": [0, -1, -2], "transition_levels": [{"charges": "0/-1", "above_valence_band_eV": 0.01, "below_conduction_band_eV": 0.65, "kind": "shallow acceptor"}, {"charges": "-1/-2", "above_valence_band_eV": 0.06, "below_conduction_band_eV": 0.6, "kind": "shallow acceptor"}], "formation_energy_with_fermi_level_at_valence_band_top_eV": {"+2": 1.44, "0": 1.32, "-1": 1.33, "-2": 1.39}, "formation_energy_with_fermi_level_in_mid_gap_eV": 0.73, "growth_for_these_energies": {"favours_the_defect": "most", "chemical_potentials_from_elements_at_0_K_eV": {"Zn": -1.07}, "in_equilibrium_with": ["elemental Te", "solid ZnTe from the Materials Project"]}, "opposite_growth": {"chemical_potentials_from_elements_at_0_K_eV": {"Zn": -0.75}, "in_equilibrium_with": ["elemental Hg", "solid HgTe from the Materials Project", "solid ZnTe from the Materials Project"], "adds_to_formation_energy_eV": 0.32}}, "structure": {"cell": {"a": 7.79, "b": 13.539, "c": 7.785, "beta": 109.25}, "sites": [["Hg", "4a", 0, 0.0847, 0], ["Hg", "4a", 0.0037, 0.2551, 0.4996], ["Zn", "4a", 0.0009, 0.42, 0.9984], ["Te", "4a", 0.1163, 0.4261, 0.3588], ["Te", "4a", 0.1212, 0.2603, 0.8824], ["Te", "4a", 0.1428, 0.0846, 0.3833]], "relaxed_in": "r²SCAN+rVV10", "starting_structure": "a calculated one from the Alexandria database"}, "ground_state": {"method": "r²SCAN+rVV10", "program": "our DFT code", "energy_above_hull_meV_per_atom": 5, "magnetic_order": "none"}, "notes_on_the_results": {"notes": ["Charges from +2 to −2 were calculated, in a supercell of 48 atoms whose images lie 11.9 Å apart. There, at one mean-value k-point, away from Γ, VASP relaxed 21 defect structures with PBEsol, and then, with r²SCAN+rVV10, the best at each charge that the defect held. A relaxation stops, often at its first step in the second functional, once it is predicted to gain under 4 meV more in the first or 8 meV in the second, and that gain is counted. One that runs out of steps may have up to 50 meV left. The size correction (after Kumagai and Oba) uses a static permittivity of 16.3 to 16.6 by axis, from our DFT code's perturbation theory with r²SCAN. That functional gives this crystal a direct gap of only 0.23 eV, so the permittivity is a rough one, from a coarse k-mesh that avoids the points of high symmetry.", "Aligned by the mean electrostatic potential, HSE06's valence-band top lies 0.21 eV below r²SCAN+rVV10's, and its conduction-band bottom 0.24 eV above r²SCAN+rVV10's, whose gap is 0.20 eV with the supercell's settings. Spin–orbit coupling is left out, and may narrow that gap by up to a few tenths of an eV. Unless it is said below, a deep level stays put while those edges move, so its depth changes by that edge's shift.", "The level (0/−1) is shallow: no deeper state of its hole was found by a search that began in PBEsol, and a hydrogen-like model with a calculated band mass of 0.29 free-electron masses binds it by roughly 0.014 eV. The level (−1/−2) is shallow: no deeper state of its hole was found by a search that began in PBEsol, and a hydrogen-like model with a calculated band mass of 0.29 free-electron masses binds it by roughly 0.058 eV. No positive state was found to be stable in the gap (though the crossing (+2/−2) lies only 0.01 eV inside the valence band).", "At a charge of −2, its 4 nearest Te (at first 2.64 Å away) move about 0.25 Å inwards.", "At a charge of +2 it or the atoms near it can rearrange, but the best such structure that was found misses being stable by 0.12 eV where it comes nearest: one Te atom nearby moves 1.9 Å towards the site, and then has 2 Te at 2.80 Å.", "These energies put the crystal 5 meV per atom above its competing phases of other formulas, which is within the functional's error, so it is taken as level with them, which narrows the chemical potentials' range or fixes them.", "The remaining notes are on the crystal's structure and ground state.", "In r²SCAN+rVV10, a gap as narrow as this crystal's is often half the real one, or less."]}, "run_times": {"this_property": ["Our DFT code, r²SCAN single point, 2 runs (12 atoms): 32 s (3×3×3 k-mesh) and 72 s (108 k-points) on 4 vCPUs (Intel Xeon).", "Our DFT code, r²SCAN single point with band energies, 4 runs (12 atoms): from 21 s (60 k-points, bands at 4 k-points) to 75 s (4×4×4 k-mesh, bands at 94 k-points) on 4 vCPUs, summing to 2.6 min.", "Our DFT code, HSE06 single point (12 atoms, 36 k-points): 1.7 min on 16 vCPUs (AMD EPYC).", "Our DFT code, HSE06 single point with band energies (12 atoms, 36 k-points, bands at 5 k-points): 4.6 min on 16 vCPUs (Intel Xeon).", "Our DFT code, r²SCAN DFPT permittivity and Born charges with their ground state (12 atoms, 3×3×3 k-mesh): 14 min on 4 vCPUs (AMD EPYC 9R45).", "Our DFT code, r²SCAN DFPT Γ-point phonons with their ground state (12 atoms, 3×3×3 k-mesh): 3.7 min on one H100 GPU.", "pydefect, finite-size charge corrections, 10 runs: 2 to 3 s each on 4 vCPUs, summing to 23 s.", "Its runs, timed or not, include those on the perfect crystal, and any on an element, but not those behind its hull of competing phases."]}}